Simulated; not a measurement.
{"formula": "C9H8O4", "space_group": "P-1", "property": "refractive index and optical absorption", "method": {"name": "r²SCAN+rVV10 by independent particles, moved to HSE06's gap, without excitons, local fields, phonons or spin–orbit coupling", "program": "dft", "known_error": "In our tests on three crystals of molecules or rare-gas atoms the refractive index was 6 to 9% too high, partly because their relaxed cells are denser than the measured ones."}, "notes": ["Local fields, which are strong in a molecule or a molecular ion, would lower the index most along its bonds, and can halve the birefringence, though they hardly changed a carbonate's.", "The onsets rest on HSE06's gap, which is too narrow in such crystals, and leave out excitons, which lower a real edge and so take back much of that error, or reverse it. In our two tests, that gap lay 0.3 and 0.4 eV above the measured edge of absorption.", "Coordinates of k are in the reciprocal axes of the conventional cell.", "The remaining notes are on the crystal's structure and ground state.", "In a crystal of molecules, the gap in r²SCAN+rVV10 was typically 35 to 45% narrower than by G₀W₀ in our tests."], "values": {"refractive_index_at_long_wavelengths": 1.68, "electronic_permittivity": 2.81, "refractive_index_at_589_nm": 1.71, "refractive_index_at_589_nm_by_polarisation": {"at 48° from a": 1.64, "at 41° from b": 1.67, "at 47° from c": 1.8}, "birefringence_at_long_wavelengths": 0.137, "birefringence_at_589_nm": 0.162, "abbe_number": 30, "onset_of_direct_absorption_at_1_per_μm_eV": 4.71, "onset_above_band_gap_eV": 0.03, "onset_of_direct_absorption_at_10_per_μm_eV": 4.81, "direct_absorption_at_589_nm_per_μm": 0, "efficiency_of_an_ideal_solar_cell_0.5_μm_thick_by_direct_absorption_percent": 0.0}, "structure": {"cell": {"a": 6.366, "b": 7.319, "c": 9.21, "alpha": 89.33, "beta": 86.67, "gamma": 67.57}, "sites": [["C", "2i", 0.0313, 0.4101, 0.2411], ["C", "2i", 0.0479, 0.2974, 0.8811], ["C", "2i", 0.1275, 0.7785, 0.3348], ["C", "2i", 0.1748, 0.6567, 0.1918], ["C", "2i", 0.264, 0.8951, 0.3164], ["C", "2i", 0.2595, 0.4323, 0.2121], ["C", "2i", 0.3706, 0.8526, 0.1824], ["C", "2i", 0.3629, 0.7789, 0.7036], ["C", "2i", 0.4252, 0.3483, 0.3267], ["H", "2i", 0.0308, 0.5623, 0.6456], ["H", "2i", 0.0344, 0.2689, 0.204], ["H", "2i", 0.2749, 0.9996, 0.3943], ["H", "2i", 0.244, 0.8373, 0.6193], ["H", "2i", 0.3359, 0.3653, 0.1064], ["H", "2i", 0.3014, 0.8269, 0.8147], ["H", "2i", 0.3647, 0.3949, 0.4384], ["H", "2i", 0.4868, 0.9101, 0.1274], ["O", "2i", 0.0018, 0.2321, 0.565], ["O", "2i", 0.128, 0.4376, 0.8469], ["O", "2i", 0.1453, 0.1575, 0.9554], ["O", "2i", 0.3279, 0.7179, 0.1049]], "relaxed_in": "r²SCAN+rVV10", "starting_structure": "a measured one from the Crystallography Open Database"}, "ground_state": {"method": "r²SCAN+rVV10", "program": "dft", "energy_above_hull_meV_per_atom": 311, "magnetic_order": "none"}, "notes_on_the_results": {"notes": ["Every transition is moved up by 1.02 eV, which makes the least direct gap 4.68 eV, as in HSE06. That is also its band gap.", "The transition across r²SCAN+rVV10's least direct gap, at the zone-boundary point k = (0.5, 0, 0.5), is weak: its Kane energy 2|p|²/m is 0.09 eV, as a mean over polarisations. The first transition at that point whose mean Kane energy is 1 eV or more lies 2.48 eV higher.", "Some polarisation reaches 1 per μm at 4.68 eV, and at 4.97 eV all of them do, a spread of 0.29 eV. The first polarisation lies at 16° from a and the last at 9° from b, 71° apart.", "Up to 12 eV, the mean ε₂, smoothed by 0.1 eV, has 8 peaks, of which the lowest in energy and the most prominent are 3.0 at 5.0 eV, 1.8 at 5.5 eV, 1.9 at 7.0 eV and 2.0 at 7.5 eV.", "The remaining notes are on the crystal's structure and ground state.", "Its volume ends 6% smaller than in the measured structure from which it began. The calculation leaves out thermal and zero-point expansion."]}, "run_times": {"this_property": ["HSE06 single point with band energies (42 atoms, 18 k-points, bands at 7 k-points): 25 s on 16 vCPUs (Intel Xeon).", "r²SCAN+rVV10 single point with independent-particle optics (42 atoms, 48 k-points, 167 bands, k·p interpolation between the k-points): 44 s on 16 vCPUs (Intel Xeon).", "r²SCAN+rVV10 single point with independent-particle optics (42 atoms, 48 k-points, 1 k-point for the optics, 63 empty bands): 17 s on 16 vCPUs (AMD EPYC).", "Together these used 23 vCPU-minutes."]}}